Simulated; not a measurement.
{"formula": "Na2Ga2GeS6", "space_group": "Fdd2", "property": "infrared spectrum", "method": {"name": "r²SCAN, from the harmonic vibrations at Γ and the Born charges", "program": "dft", "known_error": "In our tests of r²SCAN on 200 measured infrared and Raman lines of 41 crystals, half of the frequencies were within 1.6% and nine in ten within 7%, soft ones worst, but no intensity was compared with a measurement."}, "notes": ["By symmetry, the optical modes are 16A2, seen in Raman spectra alone; and 15A1 + 16B1 + 16B2, seen in both Raman and infrared spectra.", "Only a few kinds of bond are examined in naming a mode's motion, so it may also stretch others.", "The lines are at their harmonic, transverse frequencies. Stability away from Γ wasn't calculated. Intensities are areas, averaged over directions and for a mole of the formula as it's written. A relative one has the largest as 100, and is null where symmetry forbids the line. Brackets give the direction of the field that is absorbed. Only the main shares of the kinetic energy are given.", "The remaining notes are on the crystal's structure and ground state.", "The gap in r²SCAN is typically 20 to 30% too narrow, by our tests."], "caution": "Some of these results are doubtful; see the notes after them.", "structure": {"cell": {"a": 12.588, "b": 22.667, "c": 7.322}, "sites": [["Na", "16b", 0.0834, 0.2049, 0], ["Ga", "16b", 0.1092, 0.1171, 0.538], ["Ge", "8a", 0, 0, 0.2536], ["S", "16b", 0.0502, 0.4251, 0.5806], ["S", "16b", 0.0643, 0.3612, 0.0689], ["S", "16b", 0.1109, 0.2735, 0.6763]], "relaxed_in": "r²SCAN", "starting_structure": "a measured one from the Crystallography Open Database"}, "values": {"infrared_active_lines": 47, "strongest_line_cm-1": 362, "its_intensity_km_per_mol": 304, "total_intensity_km_per_mol": 3018, "highest_polar_longitudinal_frequency_cm-1": 417, "lines": [{"frequency_cm-1": 38, "symmetry": "A2", "relative_intensity": null, "raman_active": true, "kinetic_energy": "Na 54%, S 34%"}, {"frequency_cm-1": 48, "symmetry": "B1 (∥ a)", "relative_intensity": 1, "raman_active": true, "kinetic_energy": "Na 41%, S 32%, Ga 24%"}, {"frequency_cm-1": 49, "symmetry": "A1 (∥ c)", "relative_intensity": 0, "raman_active": true, "kinetic_energy": "S 37%, Ga 33%, Na 29%"}, {"frequency_cm-1": 52, "symmetry": "B2 (∥ b)", "relative_intensity": 10, "raman_active": true, "kinetic_energy": "Na 58%, S 23%, Ge 15%"}, {"frequency_cm-1": 68, "symmetry": "A2", "relative_intensity": null, "raman_active": true, "kinetic_energy": "Na 45%, S 31%, Ge 17%"}, {"frequency_cm-1": 73, "symmetry": "A1 (∥ c)", "relative_intensity": 3, "raman_active": true, "kinetic_energy": "Na 65%, S 20%"}, {"frequency_cm-1": 74, "symmetry": "B1 (∥ a)", "relative_intensity": 3, "raman_active": true, "kinetic_energy": "Na 39%, Ga 31%, S 28%"}, {"frequency_cm-1": 75, "symmetry": "B2 (∥ b)", "relative_intensity": 3, "raman_active": true, "kinetic_energy": "S 47%, Ga 32%, Na 20%"}, {"frequency_cm-1": 91, "symmetry": "B2 (∥ b)", "relative_intensity": 2, "raman_active": true, "kinetic_energy": "S 32%, Na 29%, Ge 23%"}, {"frequency_cm-1": 93, "symmetry": "B1 (∥ a)", "relative_intensity": 0, "raman_active": true, "kinetic_energy": "S 36%, Na 34%, Ga 25%"}, {"frequency_cm-1": 96, "symmetry": "A1 (∥ c)", "relative_intensity": 3, "raman_active": true, "kinetic_energy": "Ga 36%, S 34%, Na 28%"}, {"frequency_cm-1": 100, "symmetry": "A2", "relative_intensity": null, "raman_active": true, "kinetic_energy": "Ga 49%, S 32%, Na 18%"}, {"frequency_cm-1": 101, "symmetry": "A2", "relative_intensity": null, "raman_active": true, "kinetic_energy": "Ga 42%, S 40%, Na 18%"}, {"frequency_cm-1": 108, "symmetry": "B1 (∥ a)", "relative_intensity": 1, "raman_active": true, "kinetic_energy": "Ga 35%, S 28%, Na 23%"}, {"frequency_cm-1": 111, "symmetry": "B2 (∥ b)", "relative_intensity": 0, "raman_active": true, "kinetic_energy": "S 44%, Na 22%, Ga 20%"}, {"frequency_cm-1": 118, "symmetry": "A1 (∥ c)", "relative_intensity": 0, "raman_active": true, "kinetic_energy": "Ga 35%, S 30%, Ge 25%"}, {"frequency_cm-1": 120, "symmetry": "A2", "relative_intensity": null, "raman_active": true, "kinetic_energy": "S 49%, Ga 28%, Ge 16%"}, {"frequency_cm-1": 125, "symmetry": "B1 (∥ a)", "relative_intensity": 12, "raman_active": true, "kinetic_energy": "S 58%, Ga 33%"}, {"frequency_cm-1": 128, "symmetry": "B2 (∥ b)", "relative_intensity": 0, "raman_active": true, "kinetic_energy": "Na 42%, S 27%, Ga 25%"}, {"frequency_cm-1": 131, "symmetry": "A1 (∥ c)", "relative_intensity": 0, "raman_active": true, "kinetic_energy": "S 53%, Ga 27%, Na 20%"}, {"frequency_cm-1": 137, "symmetry": "B1 (∥ a)", "relative_intensity": 0, "raman_active": true, "kinetic_energy": "S 41%, Na 32%, Ge 19%"}, {"frequency_cm-1": 137, "symmetry": "B2 (∥ b)", "relative_intensity": 10, "raman_active": true, "kinetic_energy": "S 64%, Na 24%"}, {"frequency_cm-1": 138, "symmetry": "A2", "relative_intensity": null, "raman_active": true, "kinetic_energy": "Na 45%, S 39%, Ga 16%"}, {"frequency_cm-1": 149, "symmetry": "A1 (∥ c)", "relative_intensity": 4, "raman_active": true, "kinetic_energy": "Na 39%, S 36%"}, {"frequency_cm-1": 152, "symmetry": "B1 (∥ a)", "relative_intensity": 0, "raman_active": true, "kinetic_energy": "Ge 49%, S 43%"}, {"frequency_cm-1": 153, "symmetry": "B1 (∥ a)", "relative_intensity": 6, "raman_active": true, "kinetic_energy": "S 63%, Na 35%"}, {"frequency_cm-1": 155, "symmetry": "A2", "relative_intensity": null, "raman_active": true, "kinetic_energy": "Na 48%, S 33%, Ge 17%"}, {"frequency_cm-1": 166, "symmetry": "A1 (∥ c)", "relative_intensity": 33, "raman_active": true, "kinetic_energy": "Na 49%, S 43%"}, {"frequency_cm-1": 168, "symmetry": "B2 (∥ b)", "relative_intensity": 11, "raman_active": true, "kinetic_energy": "S 52%, Ga 22%"}, {"frequency_cm-1": 176, "symmetry": "B2 (∥ b)", "relative_intensity": 59, "raman_active": true, "kinetic_energy": "S 45%, Ga 30%, Na 17%"}, {"frequency_cm-1": 177, "symmetry": "A1 (∥ c)", "relative_intensity": 2, "raman_active": true, "kinetic_energy": "S 69%"}, {"frequency_cm-1": 184, "symmetry": "A2", "relative_intensity": null, "raman_active": true, "kinetic_energy": "S 47%, Ga 40%"}, {"frequency_cm-1": 200, "symmetry": "A2", "relative_intensity": null, "raman_active": true, "kinetic_energy": "S 59%, Ga 18%, Na 17%"}, {"frequency_cm-1": 202, "symmetry": "B1 (∥ a)", "relative_intensity": 45, "raman_active": true, "kinetic_energy": "Na 55%, S 44%"}, {"frequency_cm-1": 204, "symmetry": "B2 (∥ b)", "relative_intensity": 53, "raman_active": true, "kinetic_energy": "Na 52%, S 37%"}, {"frequency_cm-1": 215, "symmetry": "B1 (∥ a)", "relative_intensity": 1, "raman_active": true, "kinetic_energy": "S 54%, Na 25%, Ge 17%"}, {"frequency_cm-1": 223, "symmetry": "B2 (∥ b)", "relative_intensity": 5, "raman_active": true, "kinetic_energy": "S 40%, Ge 25%, Ga 24%"}, {"frequency_cm-1": 224, "symmetry": "A1 (∥ c)", "relative_intensity": 24, "raman_active": true, "kinetic_energy": "S 60%, Na 35%"}, {"frequency_cm-1": 233, "symmetry": "A2", "relative_intensity": null, "raman_active": true, "kinetic_energy": "S 61%, Na 35%"}, {"frequency_cm-1": 297, "symmetry": "B1 (∥ a)", "relative_intensity": 44, "raman_active": true, "kinetic_energy": "S 85%", "motion": "stretches Ga–S"}, {"frequency_cm-1": 299, "symmetry": "B2 (∥ b)", "relative_intensity": 22, "raman_active": true, "kinetic_energy": "S 81%, Ga 19%", "motion": "stretches Ga–S"}, {"frequency_cm-1": 306, "symmetry": "A1 (∥ c)", "relative_intensity": 2, "raman_active": true, "kinetic_energy": "S 94%", "motion": "stretches Ga–S"}, {"frequency_cm-1": 319, "symmetry": "A2", "relative_intensity": null, "raman_active": true, "kinetic_energy": "S 81%, Ga 19%", "motion": "stretches Ga–S"}, {"frequency_cm-1": 320, "symmetry": "A1 (∥ c)", "relative_intensity": 45, "raman_active": true, "kinetic_energy": "S 82%, Ga 17%", "motion": "stretches Ga–S"}, {"frequency_cm-1": 323, "symmetry": "B2 (∥ b)", "relative_intensity": 72, "raman_active": true, "kinetic_energy": "S 79%, Ga 16%", "motion": "stretches Ga–S"}, {"frequency_cm-1": 325, "symmetry": "B1 (∥ a)", "relative_intensity": 0, "raman_active": true, "kinetic_energy": "S 74%, Ga 24%", "motion": "stretches Ga–S"}, {"frequency_cm-1": 330, "symmetry": "A2", "relative_intensity": null, "raman_active": true, "kinetic_energy": "S 78%, Ga 21%", "motion": "stretches Ga–S"}, {"frequency_cm-1": 336, "symmetry": "B2 (∥ b)", "relative_intensity": 44, "raman_active": true, "kinetic_energy": "S 64%, Ga 33%", "motion": "stretches Ga–S"}, {"frequency_cm-1": 337, "symmetry": "A2", "relative_intensity": null, "raman_active": true, "kinetic_energy": "S 73%, Ga 27%", "motion": "stretches Ga–S"}, {"frequency_cm-1": 345, "symmetry": "B1 (∥ a)", "relative_intensity": 96, "raman_active": true, "kinetic_energy": "S 78%, Ga 22%", "motion": "stretches Ga–S"}, {"frequency_cm-1": 347, "symmetry": "A1 (∥ c)", "relative_intensity": 59, "raman_active": true, "kinetic_energy": "S 68%, Ga 32%", "motion": "stretches Ga–S"}, {"frequency_cm-1": 351, "symmetry": "A1 (∥ c)", "relative_intensity": 8, "raman_active": true, "kinetic_energy": "S 73%, Ga 26%", "motion": "stretches Ga–S"}, {"frequency_cm-1": 362, "symmetry": "B1 (∥ a)", "relative_intensity": 100, "raman_active": true, "kinetic_energy": "S 59%, Ga 36%", "motion": "stretches Ga–S"}, {"frequency_cm-1": 368, "symmetry": "A2", "relative_intensity": null, "raman_active": true, "kinetic_energy": "S 83%", "motion": "stretches Ga–S"}, {"frequency_cm-1": 369, "symmetry": "B2 (∥ b)", "relative_intensity": 34, "raman_active": true, "kinetic_energy": "S 80%", "motion": "stretches Ga–S"}, {"frequency_cm-1": 376, "symmetry": "A2", "relative_intensity": null, "raman_active": true, "kinetic_energy": "S 92%", "motion": "stretches Ge–S and Ga–S"}, {"frequency_cm-1": 381, "symmetry": "A1 (∥ c)", "relative_intensity": 5, "raman_active": true, "kinetic_energy": "S 92%", "motion": "stretches Ge–S and Ga–S"}, {"frequency_cm-1": 386, "symmetry": "A1 (∥ c)", "relative_intensity": 65, "raman_active": true, "kinetic_energy": "S 66%, Ge 32%", "motion": "stretches Ge–S"}, {"frequency_cm-1": 388, "symmetry": "B1 (∥ a)", "relative_intensity": 46, "raman_active": true, "kinetic_energy": "S 68%, Ge 30%", "motion": "stretches Ge–S"}, {"frequency_cm-1": 388, "symmetry": "B2 (∥ b)", "relative_intensity": 44, "raman_active": true, "kinetic_energy": "S 74%, Ge 22%", "motion": "stretches Ge–S"}, {"frequency_cm-1": 407, "symmetry": "A2", "relative_intensity": null, "raman_active": true, "kinetic_energy": "S 67%, Ge 30%", "motion": "stretches Ge–S"}, {"frequency_cm-1": 410, "symmetry": "B2 (∥ b)", "relative_intensity": 11, "raman_active": true, "kinetic_energy": "S 68%, Ge 30%", "motion": "stretches Ge–S"}, {"frequency_cm-1": 414, "symmetry": "B1 (∥ a)", "relative_intensity": 0, "raman_active": true, "kinetic_energy": "S 68%, Ge 31%", "motion": "stretches Ge–S"}]}, "ground_state": {"method": "r²SCAN", "program": "dft", "energy_above_hull_meV_per_atom": 0, "magnetic_order": "none"}, "notes_on_the_results": {"notes": ["The second strongest line, at 345 cm⁻¹, is 96% as strong as the strongest, so a small error could make them change places.", "The Born charges, as means over directions and each element's atoms, are 1.23 for Na, 2.45 for Ga, 2.71 for Ge and −1.68 for S. A line's dipole needn't follow from the mean Born charges, since their principal values run from 1.64 to 3.24 for Ga, from 2.19 to 3.21 for Ge and from −2.64 to −0.91 for S."]}, "run_times": {"this_property": ["r²SCAN DFPT Γ-point phonons, permittivity and Born charges with their ground state (22 atoms, 21 k-points, further k-points of its own for the field's response): 5.7 min on 4 vCPUs (AMD EPYC)."]}}